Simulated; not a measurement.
{"fragment": "Cl", "formula": "Cl", "face": "η₂-CuAl(001)", "about": "Part of a network of reactions for the thermal atomic layer deposition of CuAl on itself. The slab was cut from the crystal at rev-vdW-DF2's lattice (a = 12.064, b = 4.085, c = 6.914 Å), and is 11.3 Å thick, with its lowest 70% of atoms held and Al and Cu outermost. That cell is monoclinic, with β = 124.9°. In rev-vdW-DF2 it had the lowest surface energy of 43 endings of 6 low-index faces that aren't polar, each in its smallest cell, at chemical potentials midway between those of the film's equilibria with its two neighbouring solids. In rev-vdW-DF2's tests of this slab with Cl, CO and an adatom, a finer k-mesh than the energies' moved an energy of adsorption by up to 0.02 eV (1.6%), a wider cell (where the site was the same) by 0.01 eV (1.1%), and more held layers by 0.05 eV (3.6%), where the percentages are of those energies' mean size. The film is taken to be this form of the crystal, though it may grow in another, or be amorphous.", "method": "Plane-wave PAW DFT. rev-vdW-DF2 made the structures and vibrations, from starts that learned potentials proposed, and r²SCAN+rVV10, optB88-vdW and RPBE are single points on those structures. optB88-vdW is close kin to rev-vdW-DF2, so their agreement shows little, and RPBE has no dispersion, so it binds large fragments too weakly. A star marks what is adsorbed. Each fragment is alone in its cell on a clean face, where a film that grows is crowded and rough. Energies are electronic, with no zero-point energy unless they say so. The slab is Al60Cu55, with its lowest 80 atoms held, in a cell of 1.23 nm² by 27.5 Å, with a dipole correction. Its k-mesh is 2×2 shifted for structures and 3×3 shifted for energies, which are extrapolated from a Gaussian smearing of 0.2 eV. Each energy had a search for lower electronic states. rev-vdW-DF2's also tested for a magnet, and the other methods have spin only where it found one. Free molecules and solids were relaxed in rev-vdW-DF2 too, in cells and meshes of their own, and each method has one cutoff for them and the slab. Atoms count as bonded within 1.22 times the sum of their covalent radii plus 0.1 Å, and hollows of different stacking aren't told apart. Wavenumbers are with the slab held still, so by the reduced mass the stretch of a bond to one of its atoms is too low, by up to about half where that atom is much the lighter.", "search": "The learned potential PET-MAD relaxed 32 starts, which were made by docking it at random sites. Another learned potential relaxed 48 more starts. DFT relaxed 2 of the proposed structures.", "known_errors": ["Against 9 binding energies of H, O and small molecules on Ru, Rh and Ir, derived from measurements, the mean absolute error was 0.33 eV (29% of the mean size) in rev-vdW-DF2, 0.49 (43%) in r²SCAN+rVV10, 0.33 (29%) in optB88-vdW and 0.29 (25%) in RPBE. In rev-vdW-DF2, all of them were too strong. RPBE's error is mostly that of NH₃ and two alkanes, which it binds too weakly or not at all. In rev-vdW-DF2, 7 differences between them of over 0.2 eV (0.61 on average) were 25% off, and 100% had the right sign. So rev-vdW-DF2 missed our pass mark (0.2 eV and 25%, with differences under 50% off and 85% right in sign). Trends between faces are barely tested. No measured case had a halogen, a precursor or a large ligand, or was on Mo or a compound.", "A random 75 early fragments were searched again, about three times as hard and from another seed. In rev-vdW-DF2 that found a state over 0.1 eV lower (3% of a mean formation energy) in 6 of them, by at most 0.8 eV. The larger ones among them had had about 50 to 65 starts on PET-MAD, where later ones have 112."], "adsorption_energy_eV": {"reaction": "Cl(g) → Cl*", "unpaired_electrons_in_the_gas": 1, "rev-vdW-DF2": -4.06, "r²SCAN+rVV10": -4.11, "optB88-vdW": -4.1, "RPBE": -3.71, "range": "0.40 eV, 10% of their mean size (0.05 eV without RPBE)", "signs": "agree"}, "formation_energy_eV": {"reaction": "HCl(g) → Cl* + 0.5 H2(g)", "rev-vdW-DF2": -1.78, "r²SCAN+rVV10": -1.84, "optB88-vdW": -1.89, "RPBE": -1.51, "range": "0.38 eV, 22% of their mean size (0.11 eV without RPBE)", "signs": "agree"}, "desorption": {"about": "Whole, by detailed balance with an ideal gas, assuming that every collision sticks with no barrier, on 15 sites a nm². It may react sooner. The adsorbate's atoms vibrate harmonically on a rigid slab, with imaginary modes and those under 50 cm⁻¹ raised to that, which understates the entropy of what is loosely bound.", "°C": [200, 300, 400], "rev-vdW-DF2_zero_point_change_on_adsorbing_eV": 0.03, "free_energy_of_adsorption_at_10_Pa_eV": {"rev-vdW-DF2": [-3.1, -2.9, -2.71], "r²SCAN+rVV10": [-3.16, -2.96, -2.76], "optB88-vdW": [-3.14, -2.95, -2.75], "RPBE": [-2.76, -2.56, -2.37]}, "log10_rate_constant_per_s": {"rev-vdW-DF2": [-28.9, -21.5, -16.2], "r²SCAN+rVV10": [-29.5, -21.9, -16.6], "optB88-vdW": [-29.3, -21.8, -16.5], "RPBE": [-25.3, -18.4, -13.7], "range": [4.2, 3.5, 2.9], "range_without_RPBE": [0.6, 0.4, 0.4]}}, "in_rev-vdW-DF2": {"bonded": "Cl to 1 Al", "bonds_to_the_slab_Å": {"Cl1–Al(s)": [2.17]}, "bader_charge_e": -0.84, "work_function_eV": {"clean": 4.09, "with_it": 4.57}, "largest_move_of_a_slab_atom_Å": 0.31, "wavenumbers_cm-1": "55 59 291", "poses_and_their_eV_above_it_on_the_structures_mesh": [["Cl to 1 Al", 0.0], ["Cl to 2 Al", 0.07]], "structure_Å": "Cl1 0.00 0.00 2.31; Al(s) -0.40 -0.68 0.29"}, "run_times": ["a search for a fragment's poses with the learned potential PET-MAD (116 atoms): 110 s on 16 vCPUs (Intel Xeon).", "relaxations with a learned potential, and not DFT (116 atoms): 3 s on one shared H100.", "rev-vdW-DF2 relaxation of a slab, 3 runs (115 to 116 atoms): 55 to 109 s each on 16 vCPUs (AMD EPYC, Intel Xeon).", "rev-vdW-DF2 single point on a slab, with a search for lower electronic states, 4 runs (115 to 116 atoms): 61 to 696 s each on 16 vCPUs (AMD EPYC, Intel Xeon).", "r²SCAN+rVV10 single point on a slab, with a search for lower electronic states, 2 runs (115 to 116 atoms): 171 to 398 s each on 16 vCPUs (AMD EPYC, Intel Xeon).", "optB88-vdW single point on a slab, with a search for lower electronic states, 2 runs (115 to 116 atoms): 92 to 266 s each on 16 vCPUs (Intel Xeon).", "RPBE single point on a slab, with a search for lower electronic states, 2 runs (115 to 116 atoms): 43 to 63 s each on 16 vCPUs (AMD EPYC).", "rev-vdW-DF2 force constants of an adsorbate by finite differences in the DFT code (116 atoms): 144 s on 16 vCPUs (AMD EPYC)."]}